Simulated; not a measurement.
{"formula": "InAsSe3", "space_group": "C2/m", "property": "point defect", "of": {"defect": "Sn on As's site"}, "method": {"name": "HSE06 supercell at one k-point, with the atoms held where r²SCAN+rVV10 left them after a search in PBEsol, and corrected for its size", "program": "VASP 6.6.1, with our DFT code for the band gap and the permittivities, and pydefect 0.10.1 for the correction"}, "notes": ["Charges from +1 to −1 were calculated, in a supercell of 50 atoms whose images lie 10.6 Å apart. There, at one mean-value k-point, away from Γ, VASP relaxed nine defect structures with PBEsol, and then, with r²SCAN+rVV10, the best at each charge that the defect held. A relaxation stops, often at its first step in the second functional, once it is predicted to gain under 4 meV more in the first or 8 meV in the second, and that gain is counted. One that runs out of steps may have up to 50 meV left. The size correction (after Kumagai and Oba) uses a static permittivity of 5.8 to 12.4 by axis, from our DFT code's perturbation theory with r²SCAN. That functional gives this crystal a direct gap of only 0.45 eV, so the permittivity is a rough one, from a coarse k-mesh that avoids the points of high symmetry.", "Only the nearest neighbours are listed, so longer bonds may be left out."], "caution": "The crystal's structure or ground state is in some doubt; see the notes after the results.", "structure": {"cell": {"a": 16.908, "b": 3.679, "c": 10.614, "beta": 117.26}, "sites": [["In", "4i", 0.1568, 0, 0.3894], ["As", "4i", 0.441, 0, 0.2337], ["Se", "4i", 0.1451, 0, 0.9233], ["Se", "4i", 0.3182, 0, 0.4097], ["Se", "4i", 0.4313, 0, 0.8148]], "relaxed_in": "r²SCAN+rVV10", "starting_structure": "a calculated one from the Alexandria database"}, "values": {"host_band_gap_eV": 0.88, "stable_charges": [1, -1], "further_charges_may_be_stable": true, "transition_levels": [{"charges": "+1/-1", "above_valence_band_eV": 0.55, "below_conduction_band_eV": 0.32}]}, "ground_state": {"method": "r²SCAN+rVV10", "program": "our DFT code", "energy_above_hull_meV_per_atom": 102, "magnetic_order": "none"}, "notes_on_the_results": {"notes": ["VASP then ran HSE06 on three of the defect's structures and on the perfect cell, with the atoms held. Those are the states that were stable in r²SCAN or might become so, and the hybrid hasn't tested any other charge. The valence-band top is the perfect cell's highest level, moved by r²SCAN's step from its k-point to the true top, and the gap of 0.9 eV is HSE06's by our DFT code.", "As the Fermi level rises through the gap, the defect's charge goes from +1 to −1. (+1/−1) lies 0.55 eV above the valence-band top and 0.32 eV below the conduction-band bottom. It takes more than one electron at once, but there the charge 0 lies 0.08 eV higher, so near that a negative U isn't shown.", "Counting from the valence-band top, the study from r²SCAN+rVV10's energies, in the same gap, has (+1/−1) at 0.41 eV.", "At a charge of −1, it has 4 Se at 2.73 to 3.26 Å, where As had 4 Se at 2.44 to 3.37 Å, and lies 0.3 Å off the site. At a charge of +1, it has 4 Se at 2.57 to 2.60 Å, where As had 3 Se at 2.45 Å, and lies 0.9 Å off the site, and one Se atom has moved 0.9 Å towards the defect's site.", "The remaining notes are on the crystal's structure and ground state.", "In r²SCAN+rVV10, a gap as narrow as this crystal's is often half the real one, or less."], "on_the_method": {"known_error": "Twenty donors' levels were 0.13 eV from measured ones on average, but the eight deeper than 0.1 eV were 0.3 off and the worst 1.2."}}, "run_times": {"this_property": ["Our DFT code, r²SCAN single point, 2 runs (10 atoms): 11 s (36 k-points) and 21 s (144 k-points) on 4 vCPUs (AMD EPYC).", "Our DFT code, r²SCAN single point with band energies, 2 runs (10 atoms, 81 k-points): 9 s (bands at 52 k-points) and 15 s (bands at 132 k-points) on 16 vCPUs (AMD EPYC).", "Our DFT code, r²SCAN single point with band energies, 3 runs (10 atoms, 81 k-points, bands at 10 k-points): 13 to 17 s each on 4 vCPUs (AMD EPYC), summing to 44 s.", "Our DFT code, HSE06 single point with band energies (10 atoms, 81 k-points, bands at 8 k-points): 4.2 min on 16 vCPUs (AMD EPYC).", "Our DFT code, r²SCAN single point with band energies (10 atoms, 81 k-points, bands at 4 k-points): 19 s on 4 vCPUs (Intel Xeon).", "Our DFT code, r²SCAN DFPT permittivity and Born charges with their ground state (10 atoms, 36 k-points): 2.7 min on 16 vCPUs (AMD EPYC).", "Our DFT code, r²SCAN DFPT Γ-point phonons with their ground state (10 atoms, 36 k-points): 16 min on 16 vCPUs (Intel Xeon).", "pydefect, finite-size charge corrections, 11 runs: 2 to 3 s each on 4 vCPUs (AMD EPYC), summing to 32 s.", "Its runs, timed or not, include those on the perfect crystal, and the semilocal search for the defect's structures."]}}